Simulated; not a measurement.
{"formula": "V4CNS2", "space_group": "P-3m1", "property": "magnetocrystalline anisotropy and orbital moments", "method": {"name": "r²SCAN with spin–orbit coupling, in the projected form, by second variation, summed by tetrahedra", "program": "dft", "known_error": "On 20 ferromagnetic metals in our tests, given their measured structures and orders, it had the measured easy direction for 16 and the anisotropy constant within a factor of two for 10, but another order can reverse its sign. r²SCAN has no unique form for spins that can tilt. On 60 random magnets with small cells, in the DFT code but with smearing, older PAW data and coarser k-meshes, the spin–orbit part in its multicollinear form, which we trust less, differed from the projected form's by a median of 21%, and had the other sign for 6. In the projected form, second variation came within 10% of self-consistent runs for 56 of the 58 of those that had both."}, "notes": ["The anisotropy is for 0 K, and includes the dipolar energy. We haven't tested the orbital moments against measurements.", "The remaining notes are on the crystal's structure and ground state.", "r²SCAN can give a metal moments that are too large, or that the real one lacks, and can choose the wrong order."], "values": {"anisotropy_constant_MJ_per_m3": 0.045, "anisotropy_energy_meV_per_magnetic_atom": 0.013, "easy_axis": "c", "direction_is_clear_of_the_k_point_error": false, "orbital_moments_μB": {"spins along c": {"V1": 0.001, "V2": -0.025}, "spins along a": {"V1": -0.003, "V2": -0.024}}}, "structure": {"cell": {"a": 3.154, "c": 10.682}, "sites": [["V", "2d", "1/3", "2/3", 0.0911], ["V", "2d", "1/3", "2/3", 0.408], ["C", "1a", 0, 0, 0], ["N", "1b", 0, 0, 0.5], ["S", "2d", "1/3", "2/3", 0.753]], "relaxed_in": "r²SCAN", "starting_structure": "a calculated one from the Open Quantum Materials Database"}, "ground_state": {"method": "r²SCAN", "program": "dft", "energy_above_hull_meV_per_atom": 158, "magnetic_order": "antiferromagnetic"}, "notes_on_the_results": {"notes": ["In the calculated order, spins are opposed in all of the V2–V2 pairs at 2.68 Å and in none at 3.15 Å. An element's sites are numbered as they come in the structure. The real crystal's pattern can be another.", "Spin–orbit coupling is added to the collinear state by second variation. In r²SCAN the spin moments within atomic spheres are V1 ±0.14, V2 ±1.40 μB.", "The easy axis comes out as c. Spins at right angles to it, along a, cost 0.0130 meV per magnetic atom more, so K = 0.045 MJ/m³, to within about 0.026 from the k-points and how they are summed. K is too near its error, so which direction is easier isn't settled.", "In meV per magnetic atom, the energy along a less that along c is made of +0.0344 from spin–orbit coupling in second variation with smearing, +0.0150 from removing the smearing and −0.0365 from the dipolar fields between the atoms (without a sample's shape). Half the change in each element's spin–orbit energy is V +0.0227, C +0.0000, N +0.0001, S +0.0113. That splits what two elements cause together equally between them, and would add up to the first part if second order were exact.", "Orbital moments are means over a site's atoms, projected on orthogonalised (Löwdin) atomic orbitals, in second variation, and positive where parallel to the atom's spin.", "The dipolar part is summed over the spin density of the run without spin–orbit coupling. It leaves out each atom's field on itself, taking an atom to be all the points that lie nearest to it. With touching spheres as the atoms, it would be −0.034 meV per magnetic atom, in place of −0.037.", "In its projected form, r²SCAN sees the spin density only along the direction that is being tested, so a tilt of the spins away from that direction has no exchange field.", "The finest k-mesh has 2,304 points. The directions' energies are summed on it by tetrahedra, which have no smearing but converge more slowly with the k-mesh. The density, the spin and orbital moments and the elements' shares have a Gaussian smearing of 0.1 eV. The PAW data and the cutoff, of 561 eV, are the defaults of the DFT code."]}, "run_times": {"this_property": ["r²SCAN single point (16 atoms, 288 k-points, spin-polarised): 21 s on 4 vCPUs (Intel Xeon).", "NumPy and SciPy, dipolar sum over the spin density: 7 s on 4 vCPUs (Intel Xeon).", "r²SCAN single point with force-theorem magnetic anisotropy, continued from the converged state, 2 runs (16 atoms, 288 k-points, spin-polarised): 96 s and 5.8 min (2,304-point k-mesh for the non-self-consistent bands) on 4 vCPUs (Intel Xeon).", "Together these used 32 vCPU-minutes."]}}